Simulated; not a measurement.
{"formula": "Mn2RuSe4", "space_group": "C2/m", "property": "magnetocrystalline anisotropy and orbital moments", "method": {"name": "r²SCAN with spin–orbit coupling, in the projected form, by second variation, summed by tetrahedra", "program": "dft", "known_error": "On 20 ferromagnetic metals in our tests, given their measured structures and orders, it had the measured easy direction for 16 and the anisotropy constant within a factor of two for 10, but another order can reverse its sign. r²SCAN has no unique form for spins that can tilt. On 60 random magnets with small cells, in the DFT code but with smearing, older PAW data and coarser k-meshes, the spin–orbit part in its multicollinear form, which we trust less, differed from the projected form's by a median of 21%, and had the other sign for 6. In the projected form, second variation came within 10% of self-consistent runs for 56 of the 58 of those that had both."}, "notes": ["The anisotropy field is 2K/M, the magnetic hardness is √(K/μ₀M²), and the bound on the energy product is for a coercivity as large as that field.", "The anisotropy is for 0 K, and includes the dipolar energy. We haven't tested the orbital moments against measurements.", "An element's sites are numbered as they come in the structure.", "The remaining notes are on the crystal's structure and ground state.", "Without a U, r²SCAN can turn an insulating sulfide or selenide with moments into a metal, as r²SCAN did GaV₄S₈ in our tests, though most such metals had no gap in HSE06 either.", "r²SCAN can give a metal moments that are too large, or that the real one lacks, and can choose the wrong order."], "values": {"anisotropy_constant_MJ_per_m3": 1.25, "anisotropy_energy_meV_per_magnetic_atom": 0.53, "easy_axis": "b", "hard_axis": "[0.30 0 1]", "direction_is_clear_of_the_k_point_error": true, "anisotropy_field_T": 4.6, "magnetic_hardness_parameter": 1.82, "bound_on_the_energy_product_kJ_per_m3": 95, "spin_magnetisation_T": 0.69, "orbital_moments_μB": {"spins along b": {"Mn": 0.023, "Ru": 0.035, "Se1": 0.014, "Se2": 0.012}, "spins along [1 0 −0.29]": {"Mn": 0.017, "Ru": 0.023, "Se1": 0.011, "Se2": 0.011}}}, "structure": {"cell": {"a": 12.55, "b": 3.803, "c": 6.444, "beta": 118.27}, "sites": [["Mn", "4i", 0.2653, 0, 0.2909], ["Ru", "2a", 0, 0, 0], ["Se", "4i", 0.109, 0, 0.4404], ["Se", "4i", 0.3715, 0, 0.0236]], "relaxed_in": "r²SCAN", "starting_structure": "a calculated one from the Alexandria database"}, "ground_state": {"method": "r²SCAN", "program": "dft", "energy_above_hull_meV_per_atom": 135, "magnetic_order": "ferromagnetic"}, "notes_on_the_results": {"notes": ["Spin–orbit coupling is added to the collinear state by second variation. In r²SCAN the spin moments within atomic spheres are Mn 4.02, Ru −0.14, Se1 −0.11, Se2 −0.04 μB.", "The easiest direction is b. Spins along [1 0 −0.29] cost 0.53 meV per magnetic atom more, and along [0.30 0 1], the hardest, 1.18. The barrier between the first two is K = 1.25 MJ/m³, to within about 0.06 from the k-points and how they are summed.", "In meV per magnetic atom, the energy along [1 0 −0.29] less that along b is made of +0.45 from spin–orbit coupling in second variation with smearing, +0.04 from removing the smearing and +0.04 from the dipolar fields between the atoms (without a sample's shape). Half the change in each element's spin–orbit energy is Mn +0.03, Ru +0.29, Se +0.12. That splits what two elements cause together equally between them, and would add up to the first part if second order were exact.", "Orbital moments are means over a site's atoms, projected on orthogonalised (Löwdin) atomic orbitals, in second variation, and positive where parallel to the atom's spin.", "The dipolar part is summed over the spin density of the run without spin–orbit coupling. It leaves out each atom's field on itself, taking an atom to be all the points that lie nearest to it.", "In its projected form, r²SCAN sees the spin density only along the direction that is being tested, so a tilt of the spins away from that direction has no exchange field.", "The finest k-mesh has 2,400 points. The directions' energies are summed on it by tetrahedra, which have no smearing but converge more slowly with the k-mesh. The density, the spin and orbital moments and the elements' shares have a Gaussian smearing of 0.1 eV. The PAW data and the cutoff, of 528 eV, are the defaults of the DFT code."]}, "run_times": {"this_property": ["r²SCAN single point (7 atoms, 300 k-points, spin-polarised): 35 s on 4 vCPUs (Intel Xeon).", "NumPy and SciPy, dipolar sum over the spin density: 4 s on 4 vCPUs (Intel Xeon).", "r²SCAN single point with force-theorem magnetic anisotropy, continued from the converged state (7 atoms, 300 k-points, 2,400-point k-mesh for the non-self-consistent bands, spin-polarised): 6.0 min on 4 vCPUs (Intel Xeon).", "Together these used 26 vCPU-minutes."]}}